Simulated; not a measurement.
{"formula": "Cu2MgO4", "space_group": "I4_1/a", "property": "phonon spectrum", "method": {"name": "harmonic phonons by finite displacements in r²SCAN", "program": "The DFT code for the forces and phonopy 4.13 for the interpolation, with our own scripts for the force constants and sums", "known_error": "In our tests of r²SCAN on insulators without moments, the highest optical frequency at Γ, without any longitudinal shift, was typically 1.3% from the measured one (91 crystals) and the entropy at 298 K 1.2% (62), with nine in ten within about 6 and 4%, but one soft polar mode was 30% too low."}, "notes": ["The force constants are from frozen waves at 4 distinct wavevectors, on a superlattice that is at least 10 Å across.", "The LO–TO splitting is from Born charges and ε∞ found by perturbation theory with r²SCAN.", "The sums over the modes are given whether or not the crystal survives to each temperature, and leave out anharmonicity and thermal expansion.", "An instability between the calculated wavevectors could be missed, as could a weak one to a uniform strain.", "The Debye temperature is that of a Debye spectrum with the same mean frequency, and can lie far from the usual one, which rests on the sound waves.", "The dispersion's lines are in the reciprocal axes of the conventional cell, and run from Γ up to the wave that doubles the primitive cell. A point with * is interpolated, which is least sure for the lowest branches, and can make a real mode imaginary. At ζ = 0 the longitudinal modes have their shift for that direction.", "Wavevectors q are in the reciprocal axes of the conventional cell.", "The remaining notes are on the crystal's structure and ground state.", "In our tests on oxides and fluorides of Cu or Ag that is beyond divalent, the gap in r²SCAN was typically 45 to 65% narrower than HSE06's, which may itself be too wide."], "values": {"has_imaginary_modes": false, "highest_frequency_cm-1": 708, "optical_frequencies_at_gamma_cm-1": [127, 177, 185, 185, 198, 198, 217, 225, 232, 242, 242, 258, 258, 292, 292, 316, 316, 335, 378, 379, 379, 426, 431, 498, 498, 510, 532, 570, 577, 586, 586, 610, 610, 612, 675, 675, 675, 681, 707], "frequencies_at_zone_boundary_cm-1": {"q = (0, 0, 1)": [75, 75, 121, 121, 139, 139, 175, 175, 212, 212, 228, 228, 245, 245, 265, 265, 294, 294, 348, 348, 352, 352, 376, 376, 404, 404, 507, 507, 524, 524, 548, 548, 576, 576, 630, 630, 658, 658, 692, 692, 695, 695], "q = (1/2, 0, 1/2)": [102, 112, 129, 136, 158, 160, 170, 172, 190, 211, 221, 227, 243, 245, 260, 262, 281, 314, 330, 333, 362, 363, 377, 387, 398, 406, 476, 500, 523, 535, 540, 567, 591, 595, 628, 633, 643, 670, 676, 680, 689, 702], "q = (1/2, 1/2, 0)": [133, 133, 141, 141, 152, 152, 180, 180, 198, 198, 217, 217, 240, 240, 260, 260, 304, 304, 330, 330, 356, 356, 384, 384, 399, 399, 467, 467, 521, 521, 568, 568, 602, 602, 627, 627, 663, 663, 675, 675, 694, 694]}, "dispersion_cm-1": {"(ζ, 0, 0)": {"ζ = 0": [0, 0, 0, 127, 177, 185, 185, 198, 198, 217, 225, 232, 242, 251, 258, 258, 292, 309, 316, 316, 335, 378, 379, 395, 426, 431, 498, 498, 510, 532, 570, 577, 586, 600, 610, 610, 612, 675, 675, 681, 705, 707], "ζ = 1/2*": [88, 96, 138, 148, 156, 160, 166, 169, 186, 212, 213, 235, 249, 259, 264, 276, 277, 304, 319, 332, 360, 364, 377, 389, 395, 418, 485, 493, 511, 519, 557, 573, 593, 602, 625, 633, 635, 668, 672, 678, 698, 702], "ζ = 1": [75, 75, 121, 121, 139, 139, 175, 175, 212, 212, 228, 228, 245, 245, 265, 265, 294, 294, 348, 348, 352, 352, 376, 376, 404, 404, 507, 507, 524, 524, 548, 548, 576, 576, 630, 630, 658, 658, 692, 692, 695, 695]}, "(ζ, ζ, 0)": {"ζ = 0": [0, 0, 0, 127, 177, 185, 185, 198, 198, 217, 225, 232, 242, 251, 258, 258, 292, 309, 316, 316, 335, 378, 379, 395, 426, 431, 498, 498, 510, 532, 570, 577, 586, 600, 610, 610, 612, 675, 675, 681, 705, 707], "ζ = 1/4*": [76, 85, 123, 137, 164, 168, 178, 182, 195, 204, 210, 236, 242, 261, 263, 265, 290, 304, 311, 329, 356, 369, 377, 389, 405, 423, 479, 488, 515, 526, 564, 576, 600, 600, 615, 622, 634, 667, 670, 686, 699, 702], "ζ = 1/2": [133, 133, 141, 141, 152, 152, 180, 180, 198, 198, 217, 217, 240, 240, 260, 260, 304, 304, 330, 330, 356, 356, 384, 384, 399, 399, 467, 467, 521, 521, 568, 568, 602, 602, 627, 627, 663, 663, 675, 675, 694, 694]}, "(0, 0, ζ)": {"ζ = 0": [0, 0, 0, 168, 177, 185, 187, 198, 198, 218, 225, 232, 242, 242, 258, 258, 292, 292, 316, 316, 335, 378, 379, 379, 431, 431, 498, 498, 510, 532, 570, 577, 586, 586, 610, 610, 614, 675, 675, 675, 707, 708], "ζ = 1/2*": [59, 59, 125, 159, 159, 159, 161, 179, 184, 220, 220, 224, 226, 255, 255, 280, 294, 294, 330, 337, 337, 371, 390, 390, 402, 409, 500, 500, 516, 536, 566, 566, 569, 574, 623, 623, 628, 683, 683, 684, 692, 703], "ζ = 1": [75, 75, 121, 121, 139, 139, 175, 175, 212, 212, 228, 228, 245, 245, 265, 265, 294, 294, 348, 348, 352, 352, 376, 376, 404, 404, 507, 507, 524, 524, 548, 548, 576, 576, 630, 630, 658, 658, 692, 692, 695, 695]}}, "density_of_states": {"bin_width_cm-1": 40, "percent_of_modes": [0, 1, 3, 8, 9, 9, 8, 5, 6, 9, 3, 1, 5, 4, 6, 7, 7, 7]}, "mean_frequency_cm-1": 385, "mean_frequency_by_element_cm-1": {"Cu": 290, "Mg": 227, "O": 473}, "debye_temperature_of_the_mean_frequency_K": 739, "widest_gap_cm-1": 34, "branch_groups": [{"branches": 26, "range_cm-1": [0, 431], "kinetic_energy_percent": {"O": 39, "Cu": 38, "Mg": 23}}, {"branches": 16, "range_cm-1": [465, 708], "kinetic_energy_percent": {"O": 86, "Cu": 14}}], "zero_point_energy_meV_per_atom": 71.7, "vibrational_free_energy_meV_per_atom": {"50 K": 72, "100 K": 71, "200 K": 63, "298 K": 49, "600 K": -28, "1000 K": -187}, "vibrational_entropy_J_per_K_mol_atoms": {"50 K": 0.6, "100 K": 3.4, "200 K": 10.4, "298 K": 17.0, "600 K": 31.7, "1000 K": 43.7}, "isochoric_heat_capacity_J_per_K_mol_atoms": {"50 K": 1.8, "100 K": 6.6, "200 K": 14.1, "298 K": 18.4, "600 K": 22.9, "1000 K": 24.2}, "isochoric_specific_heat_at_298_K_J_per_g_K": 0.599, "mean_on_site_force_constant_N_per_m": {"Cu": 429, "Mg": 82, "O": 238}, "rms_displacement_along_one_axis_at_298_K_Å": {"Cu": 0.062, "Mg": 0.096, "O": 0.076}, "rms_displacement_along_one_axis_at_0_K_Å": {"Cu": 0.036, "Mg": 0.059, "O": 0.053}, "rms_displacement_by_axis_at_298_K_Å": {"Cu": {"c": 0.058, "perpendicular to c": 0.065}, "Mg": {"c": 0.119, "perpendicular to c": 0.082}, "O": {"c": 0.071, "perpendicular to c": 0.079}}}, "structure": {"origin_choice": 2, "cell": {"a": 5.368, "c": 9.313}, "sites": [["Cu", "8c", 0, 0, 0], ["Mg", "4b", 0, 0.25, 0.625], ["O", "16f", 0.1569, 0.0468, 0.8272]], "relaxed_in": "r²SCAN", "starting_structure": "a calculated one from the Alexandria database"}, "ground_state": {"method": "r²SCAN", "program": "dft", "energy_above_hull_meV_per_atom": 12, "magnetic_order": "none"}, "notes_on_the_results": {"notes": ["The optical frequencies at Γ are without the shift of the longitudinal modes, which takes none above the highest.", "The zone's boundary is listed only where a wave doubles the cell. The softest mode there has 50% of its kinetic energy on Cu, 37% on O and 13% on Mg."]}, "run_times": {"this_property": ["r²SCAN single point (14 atoms, 8×8×8 k-mesh): 17 s on 4 vCPUs (AMD EPYC).", "r²SCAN single point, 55 runs: from 20 s (14 atoms, 8×8×8 k-mesh) to 1.8 min (28 atoms, 256 k-points) on 16 vCPUs (AMD EPYC), summing to 46 min.", "r²SCAN DFPT permittivity and Born charges with their ground state (14 atoms, 6×6×6 k-mesh, further k-points of its own for the field's response): 14 s on 16 vCPUs (AMD EPYC).", "phonopy, phonon spectrum and thermal properties from given force constants (14 atoms): 7 s on 4 vCPUs (AMD EPYC).", "phonopy, phonon density of states from given force constants (14 atoms): 3 s on 4 vCPUs (AMD EPYC).", "phonopy, phonon dispersion from given force constants (14 atoms): 4 s on 4 vCPUs (AMD EPYC).", "Together these used 12 vCPU-hours."]}}